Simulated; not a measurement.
{"formula": "CaMg3Sn2", "space_group": "C2/m", "property": "plasma frequency and Fermi velocity", "method": {"name": "r²SCAN", "program": "The DFT code and BoltzTraP2 26.3.1", "known_error": "In our tests on 28 metals, its plasma frequencies missed the measured ones by 13% in the median and were mostly too high, most of all in the magnets Fe and FeSn, at 1.7 and 2.6 times the measured."}, "notes": ["BoltzTraP2 interpolated the bands from 1403 irreducible k-points. The sums over the Fermi surface are at 300 K, without spin–orbit coupling. The plasma frequency is Drude's, unscreened. All electrons are taken to have one mean free path λ, which isn't calculated. Correlations that make electrons heavier are left out."], "values": {"plasma_frequency_eV": 2.32, "rms_fermi_velocity_1e5_m_per_s": 3.92, "resistivity_times_mean_free_path_1e-16_ohm_m2": 41.5, "lowest_plasma_frequency_eV": 1.92, "highest_plasma_frequency_eV": 2.64, "resistivity_times_mean_free_path_along_best_axis_1e-16_ohm_m2": 32.4, "resistivity_times_mean_free_path_along_worst_axis_1e-16_ohm_m2": 52.0}, "structure": {"cell": {"a": 18.003, "b": 4.577, "c": 8.73, "beta": 118.93}, "sites": [["Ca", "4i", 0.1378, 0, 0.2172], ["Mg", "4i", 0.0479, 0, 0.7023], ["Mg", "4i", 0.3149, 0, 0.088], ["Mg", "4i", 0.3987, 0, 0.4832], ["Sn", "4i", 0.2139, 0, 0.7065], ["Sn", "4i", 0.4895, 0, 0.153]], "relaxed_in": "r²SCAN", "starting_structure": "a calculated one from the Alexandria database"}, "ground_state": {"method": "r²SCAN", "program": "dft", "energy_above_hull_meV_per_atom": 105, "magnetic_order": "none"}, "notes_on_the_results": {"notes": ["The plasma frequency is 2.64 eV at 8° from c, 2.34 along b and 1.92 at 8° from the normal to the bc plane, with a root mean square of 2.32. On their own k-mesh, these sums have 0.35 states per eV and atom at the Fermi level.", "The resistivity times λ is 32.4 × 10⁻¹⁶ Ω m² at 11° from c, 45.1 along b and 52.0 at 11° from the normal to the bc plane, with a harmonic mean of 41.5."]}, "run_times": {"this_property": ["r²SCAN single point with band energies, 7 runs (12 atoms, 135 k-points): from 6 s (bands at 72 k-points) to 1.8 min (bands at 1,403 k-points) on 16 vCPUs, summing to 3.8 min.", "BoltzTraP2, band interpolation and Boltzmann transport, 4 runs (12 atoms, 5 bands): from 2 s (72 irreducible k-points) to 9 s (1,403 irreducible k-points) on 4 vCPUs (Intel Xeon), summing to 18 s.", "Together these used 62 vCPU-minutes."]}}